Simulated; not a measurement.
{"formula": "Mn2PtGa", "space_group": "P4/mmm", "property": "magnetocrystalline anisotropy and orbital moments", "method": {"name": "r²SCAN with spin–orbit coupling, in the projected form, by second variation, summed by tetrahedra, without the spins' canting", "program": "dft", "known_error": "On 20 ferromagnetic metals in our tests, given their measured structures and orders, it had the measured easy direction for 16 and the anisotropy constant within a factor of two for 10, but another order can reverse its sign. r²SCAN has no unique form for spins that can tilt. On 60 random magnets with small cells, in the DFT code but with smearing, older PAW data and coarser k-meshes, the spin–orbit part in its multicollinear form, which we trust less, differed from the projected form's by a median of 21%, and had the other sign for 6."}, "notes": ["With so heavy an element, second variation can be a third off a self-consistent result.", "The anisotropy is for 0 K, and includes the dipolar energy. We haven't tested the orbital moments against measurements.", "The remaining notes are on the crystal's structure and ground state.", "r²SCAN can give a metal moments that are too large, or that the real one lacks, and can choose the wrong order.", "r²SCAN's large moments on Mn made several metals' volumes over 5% too large in our tests."], "caution": "The crystal's structure or ground state is in some doubt; see the notes after the results.", "values": {"anisotropy_constant_MJ_per_m3": 10.3, "anisotropy_energy_meV_per_magnetic_atom": 1.9, "easy_axis": "c", "direction_is_clear_of_the_k_point_error": true, "orbital_moments_μB": {"spins along c": {"Mn": 0.021, "Ga": 0.007}, "spins along a": {"Mn": 0.028, "Ga": 0.0}}}, "structure": {"cell": {"a": 3.886, "c": 3.854}, "sites": [["Mn", "2e", 0, 0.5, 0.5], ["Pt", "1a", 0, 0, 0], ["Ga", "1c", 0.5, 0.5, 0]], "relaxed_in": "r²SCAN", "starting_structure": "a calculated one from the Alexandria database"}, "ground_state": {"method": "r²SCAN", "program": "dft", "energy_above_hull_meV_per_atom": 0, "magnetic_order": "antiferromagnetic"}, "notes_on_the_results": {"notes": ["In the calculated order, spins are opposed in half of the Mn–Mn pairs at 2.75 Å and in none at 3.85 Å. The real crystal's pattern can be another.", "Spin–orbit coupling is added to the collinear state by second variation. In r²SCAN the spin moments within atomic spheres are Mn ±3.85; Ga ±0.08 and 0.00 μB.", "The easy axis is c. Spins at right angles to it, along a, cost 1.87 meV per magnetic atom more, so K = 10.28 MJ/m³, to within about 0.21 from the k-points and how they are summed.", "In meV per magnetic atom, the energy along a less that along c is made of +1.76 from spin–orbit coupling in second variation with smearing, +0.06 from removing the smearing and +0.05 from the dipolar fields between the atoms (without a sample's shape). Half the change in each element's spin–orbit energy is Mn −0.14, Pt +1.75, Ga −0.02. That splits what two elements cause together equally between them, and would add up to the first part if second order were exact.", "Orbital moments are means over a site's atoms, projected on orthogonalised (Löwdin) atomic orbitals, in second variation, and positive where parallel to the atom's spin.", "The dipolar part is summed over the spin density of the run without spin–orbit coupling. It leaves out each atom's field on itself, taking an atom to be all the points that lie nearest to it.", "In its projected form, r²SCAN sees the spin density only along the direction that is being tested, so a tilt of the spins away from that direction has no exchange field. Symmetry lets the spins cant when they lie along some of these directions. The projected form leaves out the energy of that canting, which can exceed the whole anisotropy, and reverse its sign.", "The finest k-mesh has 2,000 points. The directions' energies are summed on it by tetrahedra, which have no smearing but converge more slowly with the k-mesh. The density, the spin and orbital moments and the elements' shares have a Gaussian smearing of 0.1 eV. The PAW data and the cutoff, of 627 eV, are the defaults of the DFT code.", "The remaining notes are on the crystal's structure and ground state.", "In its magnetic order, a distortion shifts atoms by up to 0.02 Å, which is averaged out in the structure that is given."]}, "run_times": {"this_property": ["r²SCAN single point (16 atoms, 250 k-points, spin-polarised): 55 s on 8 vCPUs (Intel Xeon).", "NumPy and SciPy, dipolar sum over the spin density: 10 s on 8 vCPUs (Intel Xeon).", "r²SCAN single point with force-theorem magnetic anisotropy, continued from the converged state (16 atoms, 250 k-points, 2,000-point k-mesh for the non-self-consistent bands, spin-polarised): 11 min on 8 vCPUs (Intel Xeon).", "Together these used 95 vCPU-minutes."]}}